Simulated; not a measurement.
{"formula": "Li4TiSe4", "space_group": "I-42m", "property": "electric field gradients and quadrupole couplings", "method": {"name": "r²SCAN", "program": "dft", "known_error": "In our tests on 74 crystals, 83 quadrupole couplings of various elements lay typically 10% from the measured ones, and within 25% four times in five, though small ones can be far off."}, "notes": ["The gradients are for atoms at rest. Vzz is the tensor's principal value of largest size. A coupling is the size of eQVzz/h, for the isotope's tabulated quadrupole moment Q (Stone, IAEA, INDC(NDS)-0833, 2021). A site's number counts its element's sites in the structure's order.", "The remaining notes are on the crystal's structure and ground state.", "The gap in r²SCAN is typically 20 to 30% too narrow, by our tests."], "caution": "Some of these results are doubtful; see the notes after them.", "values": {"sites": {"Li1": {"Vzz_1e21_V_per_m2": -0.054, "asymmetry": 0.2, "isotope": "7Li", "quadrupole_coupling_size_MHz": 0.052, "highest_NQR_line_MHz": 0.026}, "Li2": {"Vzz_1e21_V_per_m2": -0.009, "asymmetry": 0.89, "isotope": "7Li", "quadrupole_coupling_size_MHz": 0.0089, "highest_NQR_line_MHz": 0.005}, "Ti": {"Vzz_1e21_V_per_m2": 0.63, "asymmetry": 0.0, "Vzz_axis": "along c", "isotope": "49Ti", "quadrupole_coupling_size_MHz": 3.79, "highest_NQR_line_MHz": 0.812}, "Se": {"Vzz_1e21_V_per_m2": 0.66, "asymmetry": 0.44}}}, "structure": {"cell": {"a": 6.129, "c": 11.284}, "sites": [["Li", "4c", 0, 0.5, 0], ["Li", "4e", 0, 0, 0.2793], ["Ti", "2a", 0, 0, 0], ["Se", "8i", 0.2232, 0.2232, 0.1222]], "relaxed_in": "r²SCAN", "starting_structure": "a calculated one, made by putting other elements into a structure from the Materials Project or the Crystallography Open Database and relaxing it with the learned potential PET-OMat"}, "ground_state": {"method": "r²SCAN", "program": "dft", "energy_above_hull_meV_per_atom": 20, "magnetic_order": "none"}, "notes_on_the_results": {"notes": ["Where the asymmetry is near 1, Vzz's sign and axis say little."]}, "run_times": {"this_property": ["r²SCAN single point with electric field gradients (9 atoms, 200 k-points): 15 s on 4 vCPUs (Intel Xeon)."]}}